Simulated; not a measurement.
{"material": "amorphous Ge₂₄Te₇₆", "nominal_atomic_percent": {"Ge": 24.0, "Te": 76.0}, "how_its_cells_were_made": "A learned potential (a NEP) cooled 6 melts of about 100 atoms (starting temperature 1200 K) at 0.7 K/ps, under 0.3 GPa, and another, PET-MAD, annealed them. VASP, in r²SCAN+rVV10 without spin, then relaxed each glass's atoms and volume at 0 K. The melts were cooled under a load, which was chosen to bring six trial glasses near their measured densities. So fast a quench leaves more disorder than a real glass has, and the composition may really crystallise or unmix.", "cell": "Number 2 of 6. One cell's values scatter about the glass's.", "atoms_in_the_cell": {"Ge": 24, "Te": 76}, "structure": {"method": "A learned potential's quench, last relaxed in r²SCAN+rVV10 by our DFT code.", "cubic_cell_side_angstrom": 15.34, "positions_angstrom": {"Ge": [[1.15, 5.23, 1.15], [14.53, 0.9, 12.11], [6.46, 8.05, 8.42], [2.49, 0.91, 10.92], [9.54, 2.26, 4.21], [2.57, 11.29, 5.02], [6.01, 14.73, 10.69], [2.79, 13.81, 2.46], [13.34, 9.72, 7.63], [6.25, 6.56, 0.08], [9.22, 9.28, 11.11], [7.54, 11.04, 5.64], [14.39, 5.53, 8.65], [3.32, 12.55, 12.2], [14.15, 7.97, 0.99], [10.65, 3.18, 9.42], [7.78, 14.38, 3.43], [15.18, 11.49, 1.96], [6.02, 9.02, 6.17], [8.62, 7.54, 9.47], [1.96, 14.81, 4.64], [7.49, 9.78, 14.43], [1.59, 3.2, 4.24], [8.5, 5.57, 6.14]], "Te": [[11.9, 14.7, 14.7], [1.5, 10.65, 11.78], [5.47, 7.3, 12.99], [13.5, 6.02, 6.24], [4.71, 11.43, 14.16], [8.8, 1.84, 10.99], [14.39, 8.72, 9.94], [6.69, 13.55, 1.17], [9.06, 10.75, 3.61], [7.25, 8.5, 1.49], [11.31, 10.18, 5.94], [1.62, 3.3, 11.54], [12.77, 3.35, 0.12], [7.12, 1.59, 3.52], [3.54, 8.92, 14.26], [5.07, 9.15, 10.29], [0.4, 15.0, 9.96], [11.2, 10.79, 10.38], [4.43, 12.84, 9.84], [9.32, 11.18, 7.62], [1.04, 9.26, 1.39], [6.45, 13.42, 5.49], [3.32, 1.57, 5.24], [2.32, 4.29, 7.76], [10.79, 2.39, 13.66], [7.62, 5.53, 10.87], [1.32, 6.72, 8.97], [12.27, 10.72, 13.0], [12.38, 14.58, 11.88], [12.06, 9.08, 2.03], [10.21, 5.07, 13.12], [2.77, 13.34, 6.61], [8.5, 14.68, 9.81], [10.34, 13.92, 3.64], [7.61, 3.42, 7.48], [5.1, 4.71, 1.56], [5.68, 5.51, 8.76], [10.29, 6.73, 7.67], [0.95, 13.44, 0.63], [12.96, 2.97, 11.06], [1.36, 10.93, 8.98], [3.25, 3.23, 13.88], [14.03, 0.83, 0.23], [1.65, 2.73, 1.63], [12.73, 11.56, 1.04], [6.6, 6.86, 4.81], [9.04, 11.83, 0.12], [14.69, 8.46, 5.69], [14.32, 5.78, 2.41], [7.14, 10.9, 11.09], [3.02, 15.03, 13.2], [14.9, 2.99, 8.97], [5.82, 2.97, 12.75], [11.61, 1.21, 7.89], [3.35, 9.05, 6.17], [3.87, 11.46, 2.8], [1.1, 6.0, 13.98], [14.39, 12.1, 8.06], [8.93, 13.14, 12.95], [9.21, 1.09, 6.55], [13.97, 7.24, 13.84], [14.27, 12.48, 12.14], [3.16, 6.58, 2.26], [4.74, 1.47, 9.69], [2.49, 5.46, 5.17], [11.24, 1.06, 2.7], [15.31, 11.68, 4.57], [4.52, 0.1, 1.47], [12.66, 6.58, 10.36], [14.76, 15.3, 4.41], [7.27, 2.63, 15.05], [6.38, 14.46, 13.32], [10.08, 4.77, 4.21], [14.57, 2.64, 5.13], [9.73, 8.41, 13.5], [8.53, 5.09, 0.14]]}}, "density": {"method": "The volume that VASP's r²SCAN+rVV10 gave after the learned potential's quench.", "known_error": "It was about 4% under the measured density in 32 chalcogenide glasses and films.", "g_per_cm3": 5.26}, "thermal_conductivity": {"method": "Calculated by the harmonic theory of Allen and Feldman, in r²SCAN+rVV10 without spin, by our plane-wave PAW DFT code. That relaxed the cell's atoms again at its volume, to 0.003 eV/Å, and found its force constants by perturbation theory, at 300 eV and Γ. They were interpolated to 4×4×4 wavevectors, with the long-ranged forces of the Born charges. A mode's diffusivity sums its couplings to the others by the heat flux, and we gave that sum's delta function a Gaussian's standard deviation of 0.27 meV, which is four spacings of the lower half of the modes. The modes have Bose–Einstein statistics, and the structure is frozen at every temperature. Anharmonicity, the long free paths of sound waves, any electrons' heat and a film's interfaces are left out.", "known_error": "It usually reads low, and it failed its check on changes. For about 35 chalcogenide glasses and films at room temperature, it gave a median of about 0.75 of the measured value, and 0.6 to 1.15 for eight in ten. Most bulk selenides read about 0.7, as did Ge₂Sb₂Te₅, the best-measured film, while one laboratory's films and two Te-rich glasses mostly read high. It followed the changes among bulk Ge–Ga–Se glasses, but among like tellurides it did worse than assuming none. Other temperatures are unchecked, and many such glasses soften or crystallise below 600 K.", "at_300_k_w_per_m_k": 0.121, "along_x_y_and_z_at_300_k_w_per_m_k": [0.117, 0.135, 0.111], "by_temperature_w_per_m_k": {"100 K": 0.115, "150 K": 0.118, "200 K": 0.12, "250 K": 0.12, "300 K": 0.121, "400 K": 0.121, "500 K": 0.121, "600 K": 0.121}}, "dielectric_response": {"method": "Perturbation theory in r²SCAN+rVV10 by our DFT code, on one shifted k-point, with the ions' part from the harmonic modes at Γ. One soft mode can dominate that part in a cell.", "known_error": "These weren't checked against measurements, and defect levels in a quenched cell's gap can inflate them. In 99 chalcogenide cells the electronic constant was a median 6% above that of a method in VASP, and the static one 9%. In this cell, the program warned that the k-points may be too few for this response.", "electronic_dielectric_constant": 14.9, "static_dielectric_constant": 27.2, "mean_born_charges_e": {"Ge": 1.89, "Te": -0.6}}, "run_times": ["r²SCAN+rVV10 relaxation, perturbation theory with a field and Allen–Feldman sums in our DFT code (100 atoms): 3,374 s on 16 vCPUs (AMD EPYC)."]}